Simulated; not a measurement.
{"step": "WHCp2* → WH(Cp)* + (Cp)*", "abbreviations": {"Cp": "cyclopentadienyl, C5H5"}, "face": "W(110)", "about": "Part of a network of reactions for the thermal atomic layer deposition of W on itself. The slab was cut from the crystal at rev-vdW-DF2's lattice (a = 3.172 Å), and is 6.7 Å thick, with its lowest 50% of atoms held. In rev-vdW-DF2's tests of this slab with Cl, CO and an adatom, a finer k-mesh than the energies' moved an energy of adsorption by up to 0.04 eV (2.1%), a wider cell (where the site was the same) by 0.010 eV (0.5%), and more held layers by 0.02 eV (0.8%), where the percentages are of those energies' mean size.", "method": "Plane-wave PAW DFT in our DFT code. rev-vdW-DF2 made the structures and vibrations, from starts that learned potentials proposed, and r²SCAN+rVV10, optB88-vdW and RPBE are single points on those structures. optB88-vdW is close kin to rev-vdW-DF2, so their agreement shows little, and RPBE has no dispersion, so it binds large fragments too weakly. A star marks what is adsorbed. Each fragment is alone in its cell on a clean face, where a film that grows is crowded and rough. Energies are electronic, with no zero-point energy unless they say so. The slab is W100, with its lowest 50 atoms held, in a cell of 1.78 nm² by 25 Å, with a dipole correction. Its k-mesh is 2×2 shifted for structures and 3×3 shifted for energies, which are extrapolated from a Gaussian smearing of 0.2 eV. Each energy had a search for lower electronic states. rev-vdW-DF2's also tested for a magnet, and the other methods have spin only where it found one. Wavenumbers are with the slab held still, so by the reduced mass the stretch of a bond to one of its atoms is too low, by up to about half where that atom is much the lighter. Reactants and products are each at their lowest found, and apart, from runs that aren't among those timed here. Atoms count as bonded within 1.22 times the sum of their covalent radii plus 0.1 Å, and hollows of different stacking aren't told apart.", "search": "The learned potential PET-MAD began 32 scans, and refined the lowest, which it also tried at 24 other places. Another learned potential climbed from 32 copies of the lowest tops. DFT tried 1 of the lowest paths, and a lower one may exist. Moves between sites and conformers are taken to be faster than the step. One calculator jumped between all these structures, which is the likely cause of any warning on its trajectory's energy.", "known_errors": ["Against 15 barriers of small molecules on Ru, Rh, Ir and NiAl, derived from measurements (three are those of functionals that match molecular beams, one of them RPBE), the mean absolute error was 0.41 eV (46% of the mean size) in rev-vdW-DF2, 0.50 (55%) in r²SCAN+rVV10, 0.35 (39%) in optB88-vdW and 0.16 (18%) in RPBE. On average rev-vdW-DF2 put the 7 from the gas 0.56 eV (77%) too low, the 5 splittings on the surface 0.29 eV (31%) too low and the 3 recombinations 0.28 eV (22%) too high. In rev-vdW-DF2, 29 differences between them of over 0.2 eV (0.87 on average) were 58% off, and 86% had the right sign. So rev-vdW-DF2 missed our pass mark (0.2 eV and 25%, with differences under 50% off and 85% right in sign). RPBE met it. Trends between faces are barely tested. No measured case had a halogen, a precursor or a large ligand, or was on Mo or a silicide.", "In all 26 whole reactions that were checked against tabulated enthalpies (of metal halides, carbonyls and RuO₄), all four methods put the way from the gaseous precursor to the film too far uphill, by a mean 1.6 to 1.9 eV a molecule (47% to 57% of the mean size). Their spread doesn't show this error, and how it's shared among the steps is unknown.", "A random 162 steps were searched again on PET-MAD alone, about three times as hard and from another seed. In rev-vdW-DF2 its top was over 0.1 eV lower (about 14% of a typical barrier) in 24, and that much higher in 11. Only 10 of the lower ones were converged saddles that lead to the products, and those were at most 0.5 eV lower.", "As a test of the program alone, VASP made r²SCAN+rVV10 single points on the same structures for 1099 steps of smaller fragments without spin. Its barriers differed from our DFT code's by a mean 0.004 eV (0.6% of their mean size), and by at most 0.03."], "outcome": "The top is a saddle that was converged on DFT's forces, with a negative curvature along its mode. DFT relaxations from its two sides gave the structures before and after it. Those could stop at 0.05 eV/Å, so either may be a shelf and no true minimum.", "top_above_the_reactants_eV": {"rev-vdW-DF2": 0.19, "r²SCAN+rVV10": 0.22, "optB88-vdW": 0.15, "RPBE": 0.1, "range": "0.12 eV, 73% of their mean size (0.07 eV without RPBE)"}, "reaction_energy_eV": {"rev-vdW-DF2": -0.29, "r²SCAN+rVV10": -0.44, "optB88-vdW": -0.32, "RPBE": -0.48, "range": "0.19 eV, 50% of their mean size (0.15 eV without RPBE)", "signs": "agree"}, "rates": {"about": "By transition-state theory, at kT/h over the highest in free energy of the top and the two sides, with no tunnelling, diffusion or count of equivalent paths. Where two fragments meet, a constant is per site, and is to be multiplied by both coverages. The adsorbate's atoms vibrate harmonically on a rigid slab, with imaginary modes and those under 50 cm⁻¹ raised to that, which understates the entropy of what is loosely bound.", "°C": [200, 300, 400], "forward": {"rev-vdW-DF2_zero_point_change_to_the_top_eV": 0.02, "rev-vdW-DF2_prefactor_over_the_top_at_300_°C_per_s": "3.4e+12", "log10_rate_constant_per_s": {"rev-vdW-DF2": [10.3, 10.7, 11.0], "r²SCAN+rVV10": [9.9, 10.4, 10.7], "optB88-vdW": [10.7, 11.0, 11.3], "RPBE": [11.2, 11.4, 11.6], "range": [1.3, 1.0, 0.9], "range_without_RPBE": [0.8, 0.6, 0.6]}}, "backward": {"rev-vdW-DF2_zero_point_change_to_the_top_eV": -0.01, "rev-vdW-DF2_prefactor_over_the_top_at_300_°C_per_s": "2.2e+12", "log10_rate_constant_per_s": {"rev-vdW-DF2": [7.3, 8.2, 8.8], "r²SCAN+rVV10": [5.4, 6.6, 7.5], "optB88-vdW": [7.4, 8.3, 8.9], "RPBE": [6.2, 7.2, 8.0], "range": [2.0, 1.7, 1.4], "range_without_RPBE": [2.0, 1.7, 1.4]}}}, "in_rev-vdW-DF2": {"apart": {"WHCp2*": "W to 4 W; C to 2 W (×4); C to 1 W; H to 1 W", "WH(Cp)*": "W to 4 W; H to 1 W", "(Cp)*": "C to 1 W; C to 2 W (×4)"}, "along_the_path": {"before": {"eV_against_the_top_on_the_structures_mesh": -0.21, "parting_W1–C18_Å": 2.4, "bonded": "W to 4 W; C to 1 W (×2); C to 2 W (×3); H to 1 W"}, "top": {"eV_against_the_top_on_the_structures_mesh": 0.0, "parting_W1–C18_Å": 2.86, "bonded": "W to 4 W; C to 2 W (×4); C to 1 W; H to 1 W"}, "after": {"eV_against_the_top_on_the_structures_mesh": -0.11, "parting_W1–C18_Å": 3.37, "bonded": "W to 4 W; C to 2 W (×4); C to 1 W; H to 1 W"}}, "at_the_top": {"bonds_to_the_slab_Å": {"W1–W(s)": [2.61, 2.62, 2.82, 3.01], "C12–W(s)": [2.29, 2.61], "C14–W(s)": [2.31, 2.58], "C16–W(s)": [2.28, 2.52], "C18–W(s)": [2.19], "C20–W(s)": [2.28, 2.57], "H22–W(s)": [1.89]}, "own_bonds_Å": {"W1–C2": 2.35, "W1–C4": 2.34, "C2–C4": 1.43, "W1–C6": 2.38, "C4–C6": 1.43, "W1–C8": 2.39, "C6–C8": 1.42, "W1–C10": 2.38, "C2–C10": 1.43, "C8–C10": 1.43, "C12–C14": 1.5, "C14–C16": 1.52, "C16–C18": 1.5, "C12–C20": 1.51, "C18–C20": 1.5, "W1–H22": 1.83}, "bader_charge_e": -1.38, "bader_charges_e": {"W1": 0.68, "C2": -0.13, "C4": -0.16, "C6": -0.14, "C8": -0.14, "C10": -0.15, "C12": -0.29, "C14": -0.3, "C16": -0.3, "C18": -0.29, "C20": -0.3}, "work_function_eV": {"clean": 5.04, "with_it": 4.13}, "d_band_centre_of_the_bonded_atoms_when_clean_eV": 0.01, "largest_move_of_a_slab_atom_Å": 0.22, "wavenumbers_cm-1": "80i 41 60 74 107 108 120 144 191 277 296 307 320 328 409 421 537 545 569 575 675 681 767 781 781 784 798 801 812 819 865 870 870 872 899 920 934 984 991 1001 1014 1040 1045 1099 1141 1159 1191 1230 1237 1252 1289 1336 1345 1402 1404 1456 3005 3014 3032 3034 3046 3090 3127 3133 3142 3151", "structure_Å": "W1 0.00 0.00 2.07; C2 0.77 -1.14 3.97; H3 0.52 -2.20 4.08; C4 1.90 -0.62 3.28; H5 2.72 -1.20 2.86; C6 1.84 0.81 3.35; H7 2.57 1.51 2.96; C8 0.65 1.16 4.05; H9 0.30 2.17 4.25; C10 -0.01 -0.04 4.45; H11 -0.94 -0.12 5.00; C12 -4.67 2.33 2.04; H13 -5.53 2.28 2.71; C14 -3.82 3.56 2.05; H15 -4.06 4.37 2.74; C16 -2.38 3.08 2.04; H17 -1.62 3.70 2.54; C18 -2.35 1.61 2.35; H19 -1.94 1.31 3.32; C20 -3.73 1.14 2.03; H21 -4.05 0.22 2.52; H22 -1.38 -1.19 1.93; W(s) -1.07 -1.29 0.07; W(s) -1.92 1.40 0.22; W(s) 1.67 -1.19 0.13; W(s) 0.84 1.43 0.04; W(s) -5.52 3.90 0.14; W(s) -4.70 1.33 -0.02; W(s) -2.83 3.98 0.00"}}, "notes": ["Whatever has over nine atoms other than H is in a wider cell than the rest. Each energy is taken against its own cell's clean slab."], "doubts": ["Some of these results are doubtful; see the notes after them."], "notes_on_the_results": {"doubts": ["WHCp2* has a ring that lies on the slab, and holds its W by only one carbon, so it's well on the way to splitting."]}, "run_times": ["a search for a fragment's poses with the learned potential PET-MAD (122 atoms): 1,687 s on 16 vCPUs (Intel Xeon).", "a search for a step's saddles with the learned potential PET-MAD (122 atoms): 1,367 s on 16 vCPUs (Intel Xeon).", "rev-vdW-DF2 search for a saddle and its ends in our DFT code, with the learned potential PET-MAD choosing the steps (122 atoms): 1,198 s on 16 vCPUs (AMD EPYC).", "rev-vdW-DF2 relaxation of a slab in our DFT code (100 atoms): 89 s on 16 vCPUs (AMD EPYC).", "rev-vdW-DF2 single point on a slab in our DFT code, with a search for lower electronic states, 3 runs (100 to 122 atoms): 66 to 1,211 s each on 16 vCPUs (AMD EPYC, Intel Xeon).", "r²SCAN+rVV10 single point on a slab in our DFT code, with a search for lower electronic states, 2 runs (100 to 122 atoms): 385 to 937 s each on 16 vCPUs (AMD EPYC, Intel Xeon).", "optB88-vdW single point on a slab in our DFT code, with a search for lower electronic states, 2 runs (100 to 122 atoms): 130 to 132 s each on 16 vCPUs (AMD EPYC).", "RPBE single point on a slab in our DFT code, with a search for lower electronic states, 2 runs (100 to 122 atoms): 146 to 159 s each on 16 vCPUs (Intel Xeon).", "searches for saddles and their ends with a learned potential, and not DFT (122 atoms): 56 s on one shared H100.", "rev-vdW-DF2 force constants of an adsorbate by finite differences in our DFT code, 4 runs (122 atoms): 1,530 to 2,661 s each on 16 vCPUs (AMD EPYC, Intel Xeon)."]}